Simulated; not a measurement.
{"formula": "AgNiSe2", "space_group": "R-3m", "property": "band gap", "method": {"name": "HSE06, without phonons or spin–orbit coupling", "program": "dft", "known_error": "In our tests HSE06 left no gap in two magnets that are measured to have one of about 1 eV or more."}, "notes": ["The calculation keeps the crystal's symmetry, so it could miss a gap that needs orbitals or charges to order, or atoms to pair.", "The remaining notes are on the crystal's structure and ground state.", "Without a U, r²SCAN can turn an insulating sulfide or selenide with moments into a metal, as r²SCAN did GaV₄S₈ in our tests, though most such metals had no gap in HSE06 either.", "r²SCAN can give a metal moments that are too large, or that the real one lacks, and can choose the wrong order."], "values": {"band_gap_eV": 0.0}, "structure": {"cell": {"a": 3.601, "c": 19.53}, "sites": [["Ag", "3a", 0, 0, 0], ["Ni", "3b", 0, 0, 0.5], ["Se", "6c", 0, 0, 0.2349]], "relaxed_in": "r²SCAN", "starting_structure": "a calculated one from the Alexandria database"}, "ground_state": {"method": "r²SCAN", "program": "dft", "energy_above_hull_meV_per_atom": 49, "band_gap_eV": 0.0, "magnetic_order": "ferromagnetic"}, "notes_on_the_results": {"notes": ["It isn't counted as a half-metal in HSE06: the minority spin has a gap of 0.93 eV, but the Fermi level lies at or beyond its lower edge."]}, "run_times": {"this_property": ["HSE06 single point with band energies, 2 runs (4 atoms, 256 k-points, bands at 5 k-points, spin-polarised): 28 to 43 s each on 16 vCPUs (AMD EPYC).", "PBEsol+U single point, 4 runs (4 atoms, 32 k-points, spin-polarised): 3 to 7 s each on 4 vCPUs (Intel Xeon), summing to 20 s.", "PBEsol+U search for the lowest filling of the orbitals (4 atoms, 32 k-points, spin-polarised, light settings): 30 s on 4 vCPUs (Intel Xeon).", "PBEsol+U single point, 2 runs (4 atoms, 32 k-points, spin-polarised): 6 to 7 s each on 4 vCPUs (Intel Xeon).", "Together these used 23 vCPU-minutes."]}}